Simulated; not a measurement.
{"formula": "AlV3O9", "space_group": "C2/c", "property": "doping limits", "method": {"name": "r²SCAN supercells of the charged native defects, at one k-point, corrected for their size, and set against HSE06's band edges", "program": "VASP 6.6.1, with our DFT code for the band edges and the permittivity, and pydefect 0.10.1 for the correction", "known_error": "Where two crystals' limits differed by 0.75 eV or more, the one with the lower value had reached the higher measured carrier density in 26 of 26 p-type pairs, mostly against three oxides, and 36 of 47 n-type ones, and in wide gaps the limits can be too hopeful by 0.7 eV or more."}, "notes": ["The limits are from vacancies of Al, V and O; interstitial Al, V and O; the antisites O on Al, O on V, Al on O, V on O, V on Al and Al on V. Of the sites of O, only three were calculated. Net charges are in brackets, with any spin. With its electrons paired, each is taken at its usual charges, or, if it has none, at growing charges of both signs, up to one that is too great for it, and beyond 4 only as far as its ions' full charges lead. Unpaired electrons are tried where one of those states has a level for them. A listed state needn't be the defect's stable one anywhere in the gap, and at a high charge may include carriers that the host traps beside it. The supercell has 78 atoms, and its images lie 9.8 Å apart. There, at one mean-value k-point, away from Γ, VASP relaxed 122 defect structures with PBEsol, and then, with r²SCAN, each defect's best at each charge that it held. A relaxation stops, often at its first step in the second functional, once it is predicted to gain under 4 meV more in the first or 8 meV in the second, and that gain is counted. One that runs out of steps may have up to 50 meV left. The size correction (after Kumagai and Oba) uses a static permittivity of 8.2 to 9.3 by axis.", "A limit is the Fermi level at which the first of these native defects costs nothing, and says nothing of whether a dopant dissolves or is shallow.", "The remaining notes are on the crystal's structure and ground state.", "In our tests on thirteen oxides of pentavalent V, the gap in r²SCAN was from 13% narrower than the measured one to 30% wider, and more often wider."], "caution": "Some of these results are doubtful; see the notes after them.", "values": {"host_band_gap_eV": 3.9, "n_type_limit_below_conduction_band_eV": 0.32, "growth_for_these_limits": "the best for each doping", "are_only_lower_bounds": true}, "structure": {"cell": {"a": 13.834, "b": 6.854, "c": 9.838, "beta": 125.85}, "sites": [["Al", "4c", 0.25, 0.25, 0], ["V", "4e", 0, 0.4858, 0.25], ["V", "8f", 0.1248, 0.1031, 0.1823], ["O", "4a", 0, 0, 0], ["O", "8f", 0.0734, 0.3337, 0.1939], ["O", "8f", 0.1033, 0.3762, 0.9076], ["O", "8f", 0.1693, 0.0355, 0.8476], ["O", "8f", 0.2333, 0.1294, 0.1586]], "relaxed_in": "r²SCAN", "starting_structure": "a calculated one from the Alexandria database"}, "ground_state": {"method": "r²SCAN", "program": "our DFT code", "energy_above_hull_meV_per_atom": 7, "magnetic_order": "none"}, "notes_on_the_results": {"notes": ["Aligned by the mean electrostatic potential, HSE06's valence-band top lies 0.72 eV below r²SCAN's, and its conduction-band bottom 0.48 eV above r²SCAN's, whose gap is 2.70 eV with the supercell's settings. HSE06 can make a gap this wide too narrow, and both limits too hopeful. In our tests the limits were up to 0.7 eV too hopeful in main-group oxides and nitrides, and the gaps fell shortest in salts, while those of titanates and a tantalate were about right. The chemical potentials are bounded by the crystal's competing phases, calculated in our DFT code with r²SCAN at 0 K, and by O₂ at 1000 K and 1 bar, with free energies from CODATA and the NIST-JANAF tables. Any lower form of its own formula is ignored. These energies put the crystal 7 meV per atom above its competing phases of other formulas, which is within the functional's error, so it is taken as level with them, which narrows the chemical potentials' range or fixes them.", "p-type limit: 1.98 eV, counted from the valence-band top into the gap. With the Fermi level there, V on Al (+, spin 1/2) costs nothing. This is with chemical potentials, counted from the elements at 0 K, of −6.83 eV for Al, −5.92 eV for V and −1.10 eV for O, in equilibrium with O₂ gas at 1000 K and 1 bar, solid AlVO₄ from the Materials Project and solid V₂O₅ from our own calculations. The limit depends on how stable solid V₂O₅ really is, for which only a predicted structure was used.", "In that growth, with the Fermi level at the valence-band top, the formation energies, in the order in which the donors would pin it, are −1.98 eV for V on Al (+, spin 1/2), −3.67 eV for V on Al (2+), −2.99 eV for the O vacancy (2+), −2.32 eV for interstitial Al (3+), −0.46 eV for the O vacancy (+, spin 1/2), −0.72 eV for interstitial Al (2+, spin 1/2), 0.93 eV for Al on O (3+), 2.40 eV for V on O (2+, spin 1/2), 2.70 eV for Al on O (2+, spin 1/2), 5.10 eV for V on O (+, spin 1), 5.62 eV for Al on O (+), 5.97 eV for O on V (+) and 6.59 eV for O on Al (+). For a lower form of interstitial Al (3+), interstitial V (5+), a lower form of Al on O (3+), Al on O (5+), a lower form of V on O (+, spin 1), V on O (3+), V on O (5+) and V on O (7+) there is only a rough estimate from PBEsol, by which each would pin the Fermi level later. V on Al (+, spin 1/2) has 6 O at 1.87 to 1.93 Å, where Al had 6 O at 1.88 to 1.92 Å.", "n-type limit: 0.32 eV, counted from the conduction-band bottom into the gap. With the Fermi level there, interstitial O (2−) costs nothing. This is with chemical potentials, counted from the elements at 0 K, of −6.37 eV for Al, −5.16 eV for V and −1.40 eV for O, in equilibrium with solid AlVO₄ from the Materials Project, solid V₂O₅ from our own calculations and solid V₆O₁₃ from the Materials Project. The limit depends on how stable solid V₂O₅ really is, for which only a predicted structure was used.", "In that growth, with the Fermi level at the conduction-band bottom, the formation energies, in the order in which the acceptors would pin it, are −0.65 eV for interstitial O (2−), 0.27 eV for the Al vacancy (3−), 0.66 eV for Al on V (2−), 3.48 eV for O on Al (4−, spin 1/2), 2.94 eV for O on Al (3−), 3.99 eV for the V vacancy (4−, spin 1/2), 5.15 eV for the V vacancy (5−), 5.07 eV for the V vacancy (3−), 1.85 eV for Al on V (−, spin 1/2), 5.76 eV for O on V (3−), 4.17 eV for O on Al (2−, spin 1/2), 4.35 eV for the V vacancy (2−, spin 1/2), 2.36 eV for interstitial O (−, spin 1/2), 5.46 eV for O on V (2−, spin 1/2), 4.52 eV for the V vacancy (−, spin 1), 5.72 eV for O on Al (−), 7.02 eV for O on V (−) and 7.83 eV for V on O (−, spin 2). Where a defect costs more at a greater charge, by these energies it never takes that charge with the Fermi level in the gap. For a lower form of the V vacancy (3−) there is only a rough estimate from PBEsol, by which it would pin the Fermi level later. Interstitial O (2−) has 2 V at 1.73 to 1.93 Å, and one V atom has moved 0.9 Å towards it.", "O on Al (3+), O on Al (2+), O on V (3+) and O on V (2+) are left out, since each doesn't hold that charge here, and takes electrons from the valence band or from distant atoms. Al on O (4+), O on Al (5−), O on V (5−), O on V (4−) and Al on O (−) are left out, since each doesn't hold that charge here, and gives electrons to the conduction band or to distant atoms. Whether a defect holds a charge was tested only in PBEsol or r²SCAN, so a state that is left out might be held with the Fermi level between r²SCAN's band edge and HSE06's. The n-type limit lies beyond r²SCAN's own band edge, so such a state could pin the Fermi level sooner. One of the runs for V on O (2+, spin 1/2) gave no usable energy, so a cheaper form may have been missed. A hole or an electron in a wide orbital that is made of a band's own states is taken to move with that band's edge from r²SCAN to HSE06. The formation energies above include that change, which is 0.72 eV for interstitial O (−, spin 1/2), 0.48 eV for O on Al (4−, spin 1/2) and 1.43 eV for V on O (−, spin 2).", "A self-trapped electron in the perfect crystal, which isn't counted here, costs nothing with the Fermi level 0.41 eV below the conduction-band bottom, so by this method it pins the Fermi level there first."]}, "run_times": {"this_property": ["Our DFT code, r²SCAN single point (26 atoms, 30 k-points): 6 s on 4 vCPUs (AMD EPYC 9R45).", "Our DFT code, HSE06 single point with band energies (26 atoms, 30 k-points, bands at 2 k-points): 2.6 min on 16 vCPUs (AMD EPYC).", "Our DFT code, r²SCAN single point with band energies (26 atoms, 60 k-points, bands at 4 k-points): 9 s on 16 vCPUs (AMD EPYC).", "Our DFT code, r²SCAN DFPT Γ-point phonons, permittivity and Born charges with their ground state (26 atoms, 45 k-points, further k-points of its own for the field's response): 61 s on 16 vCPUs (AMD EPYC).", "pydefect, finite-size charge corrections, 159 runs: 1 to 3 s each on 4 vCPUs, summing to 6.3 min.", "Its runs, timed or not, include those on the perfect crystal, and any on an element, but not those behind its hull of competing phases."]}}